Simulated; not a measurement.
{"material": "amorphous Ti₂₈W₂₈Co₂₇N₁₇", "nominal_atomic_percent": {"Co": 27.0, "N": 17.0, "Ti": 28.0, "W": 28.0}, "how_its_cells_were_made": "The learned potential PET-OMat-S 1.0 cooled 6 melts of about 100 atoms (starting temperature 3600 to 3900 K) at 78 to 85 K/ps, with its pressure corrected to DFT's, to 45% of their starting temperature, and then to 300 K in a few ps. VASP, in r²SCAN at one k-point, with collinear spin from a ferromagnetic start, then relaxed each glass's atoms and volume at 0 K. Springs keep nitrogen atoms from pairing while a cell is hot, so a real melt might lose that nitrogen as gas. So fast a quench leaves more disorder than a real glass has, and the composition may really crystallise or unmix.", "cell": "Number 3 of 6. One cell's values scatter about the glass's.", "atoms_in_the_cell": {"Co": 27, "N": 17, "Ti": 28, "W": 28}, "structure": {"method": "A learned potential's quench, relaxed in r²SCAN by VASP.", "cubic_cell_side_angstrom": 10.881, "positions_angstrom": {"Co": [[7.73, 5.67, 1.58], [9.42, 3.72, 8.03], [0.69, 8.73, 0.3], [10.33, 1.49, 0.36], [3.08, 1.9, 10.48], [4.55, 3.44, 1.01], [5.32, 8.64, 0.52], [8.98, 6.65, 3.75], [1.95, 3.38, 4.28], [7.42, 9.42, 1.54], [4.22, 6.97, 3.06], [7.39, 0.65, 5.72], [2.13, 6.64, 4.16], [10.37, 3.32, 4.38], [6.35, 9.4, 5.38], [4.28, 3.06, 8.53], [5.67, 4.94, 3.04], [2.01, 9.25, 9.22], [7.88, 1.22, 7.95], [8.26, 4.43, 3.63], [1.95, 10.3, 2.26], [0.41, 9.89, 4.27], [1.08, 5.07, 5.54], [6.95, 10.88, 3.41], [9.52, 5.19, 5.76], [7.72, 7.52, 5.66], [2.31, 4.37, 7.67]], "N": [[5.31, 9.76, 8.47], [0.72, 0.86, 6.81], [2.13, 1.74, 3.22], [10.16, 9.87, 8.45], [3.64, 0.57, 6.46], [4.21, 1.3, 9.08], [0.91, 4.52, 1.55], [5.35, 4.06, 6.0], [5.56, 7.23, 10.06], [4.01, 9.92, 1.2], [0.56, 7.56, 7.54], [6.47, 5.6, 7.92], [1.43, 4.87, 9.37], [10.02, 9.49, 5.67], [8.03, 8.31, 8.75], [3.02, 6.26, 0.32], [4.17, 7.38, 7.43]], "Ti": [[2.03, 0.83, 5.1], [7.44, 7.6, 10.52], [0.84, 5.97, 0.14], [4.57, 5.38, 7.4], [3.8, 9.45, 7.13], [6.08, 7.87, 7.99], [5.12, 6.09, 0.92], [2.29, 7.05, 6.71], [10.01, 0.69, 5.47], [2.85, 8.16, 1.2], [10.45, 7.48, 5.62], [8.53, 9.53, 7.21], [10.35, 0.97, 8.43], [5.47, 0.66, 7.54], [0.17, 5.57, 7.98], [1.8, 2.65, 1.4], [6.56, 3.45, 7.61], [3.7, 7.26, 9.5], [2.39, 1.17, 8.1], [8.31, 6.18, 7.88], [3.98, 10.32, 10.03], [2.77, 5.17, 2.13], [0.67, 9.64, 7.08], [10.21, 7.9, 9.17], [6.78, 5.45, 5.45], [2.56, 8.89, 4.48], [0.57, 2.92, 6.63], [3.27, 4.5, 10.1]], "W": [[9.04, 5.23, 10.35], [4.02, 2.56, 3.14], [10.06, 10.15, 1.94], [8.72, 9.25, 4.02], [0.09, 5.38, 3.26], [3.82, 2.66, 6.16], [1.26, 0.23, 10.75], [8.48, 2.63, 9.93], [5.81, 1.99, 10.16], [4.78, 0.4, 4.67], [3.85, 4.97, 4.8], [8.44, 1.87, 3.46], [7.95, 0.97, 1.07], [0.49, 7.96, 2.75], [6.32, 4.81, 9.89], [8.56, 2.92, 5.95], [6.17, 2.77, 4.59], [0.56, 3.1, 9.64], [4.9, 9.31, 2.96], [9.88, 3.64, 1.44], [6.72, 10.36, 9.9], [9.21, 10.02, 10.27], [5.25, 0.68, 1.52], [6.94, 3.4, 1.57], [6.8, 7.49, 3.02], [9.4, 7.61, 1.28], [4.83, 7.48, 5.37], [0.16, 1.4, 3.02]]}}, "density": {"method": "The volume that VASP's r²SCAN gave after the learned potential's quench.", "known_error": "Against 31 measured amorphous metals it was 3% high on average, and its root-mean-square error in a change was 9%.", "g_per_cm3": 10.7}}